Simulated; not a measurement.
{"material": "amorphous In₇₃Ga₂₇ oxide", "family": "amorphous oxide semiconductors", "design": {"base": "In", "second": "Ga", "second_percent": 27, "third": null, "third_percent": 0, "fourth": null, "fourth_percent": 0}, "nominal_atomic_percent": {"Ga": 10.8, "In": 29.2, "O": 60.0}, "method": "One cell of this glass, which learned potentials quenched from the melt and DFT then relaxed. One cell's values scatter about the glass's. Springs kept the hot anions from pairing. So fast a quench leaves more disorder than a real glass has, and the composition may really crystallise or unmix. VASP then calculated the cells in r²SCAN+rVV10 at one k-point, without spin. A cell counts as relaxed if no force is over 0.15 eV/Å. A learned potential proposes how the ions follow a strain or a field, and directions in which it slides are pinned. That can leave one cell's modulus a fifth too high. The moduli are Voigt's averages, an upper bound. Neighbours are counted within 1.32 times the cation's usual distance to its three nearest anions, and their means are over the cations. The mean bond length averages each kind of bond's median. The formation energy is from the elements' crystals and molecules, whose runs had their own cutoff and k-meshes, with no correction. The electrons' responses are plain r²SCAN's. The spectrum is of independent electrons on a finer mesh, with the empty bands raised by HSE06's shift. Tauc's line is fitted where α is 30,000 to 200,000 per cm, and no gap is given where it ends well below the cells' lowest transitions. The index is at 633 nm, from ε∞ in a finite field, with that spectrum's dispersion.", "check_against_measurements": {"summary": "Against measurements on dense films and bulk glasses of oxides and oxynitrides, this method's mean error, and its root-mean-square error in a change, were: density 1% low and 5% (45 cases); Young's modulus 18% low and 21% (29 cases); index 1% high and 3% (34 cases); dielectric constant κ 3% low and 37% (76 cases); Tauc gap 13% low and 23% (31 cases, and 1 with no value). Over amorphous materials of all sorts, they were 1% high and 2% for 50 bond lengths, and 1% high and 13% for 53 coordination numbers. No formation energy or thermal conductivity was compared.", "properties": {"density": {"bar": "met", "least_change_taken_as_resolved": "12%"}, "Young's modulus": {"bar": "missed, with an error in a change of 21% (23% among films), against a bar of 11% and 64% for predicting no change", "least_change_taken_as_resolved": "26%"}, "refractive index": {"bar": "missed, with an error in a change of 4.1% among films, against a bar of 3.5% and 19% for predicting no change", "least_change_taken_as_resolved": "7%"}, "dielectric constant κ": {"bar": "missed, with an error in a change of 37% (45% among films), against a bar of 15% and 90% for predicting no change", "least_change_taken_as_resolved": "57%"}, "mean bond length": {"bar": "missed, with an error in a change of 2.7% among films, against a bar of 2% and 22% for predicting no change", "least_change_taken_as_resolved": "4%"}, "mean coordination number": {"bar": "missed, with an error in a change of 13% (15% among films), against a bar of 10% and 69% for predicting no change", "least_change_taken_as_resolved": "17%"}}}, "atoms_in_the_cell": {"Ga": 11, "In": 29, "O": 60}, "density_g_per_cm3": 6.394, "youngs_modulus_gpa": 99.329, "mean_coordination": 5.3, "mean_bond_length_angstrom": 2.088, "formation_energy_ev_per_atom": -1.834, "bulk_modulus_gpa": 102.256, "shear_modulus_gpa": 37.116, "failures": [], "structure_from_the_learned_potential": {"cubic_cell_side_angstrom": 10.964, "positions_angstrom": {"Ga": [[4.495, 2.201, 1.491], [4.002, 1.561, 7.47], [6.097, 10.964, 3.416], [5.726, 4.5, 7.425], [8.87, 10.561, 8.644], [7.54, 5.202, 4.868], [1.768, 8.717, 0.472], [9.09, 4.708, 1.296], [2.503, 6.606, 5.133], [3.224, 6.259, 1.903], [9.521, 3.348, 3.816]], "In": [[8.707, 5.084, 8.998], [1.236, 0.724, 8.523], [4.396, 2.439, 4.639], [1.259, 1.295, 4.925], [3.114, 3.595, 10.232], [1.173, 3.841, 7.552], [1.384, 0.844, 1.095], [9.571, 7.966, 0.46], [0.272, 8.093, 8.496], [8.023, 8.037, 3.561], [9.8, 0.206, 3.037], [6.613, 10.663, 6.45], [9.69, 2.023, 10.79], [5.161, 7.874, 4.942], [6.213, 4.93, 2.174], [6.625, 2.12, 9.577], [10.053, 9.667, 6.012], [1.367, 4.143, 2.897], [4.996, 9.716, 8.927], [3.217, 6.579, 8.159], [0.529, 5.657, 10.721], [5.805, 6.283, 10.221], [9.227, 2.356, 6.777], [2.901, 9.714, 6.352], [4.38, 9.609, 1.48], [7.618, 7.623, 7.19], [1.119, 8.953, 3.535], [10.568, 5.973, 5.729], [7.604, 10.398, 0.684]], "O": [[7.653, 1.533, 0.26], [7.88, 8.367, 1.546], [5.614, 0.86, 8.183], [4.497, 7.759, 9.432], [8.825, 6.5, 4.759], [1.841, 4.948, 9.237], [2.007, 8.108, 7.411], [10.03, 6.785, 9.625], [4.09, 6.498, 6.156], [4.621, 5.04, 8.862], [1.002, 10.247, 5.573], [3.111, 8.499, 4.589], [5.978, 0.956, 4.933], [6.761, 5.725, 6.5], [4.694, 0.587, 2.321], [5.677, 10.059, 10.894], [0.437, 1.956, 6.928], [2.911, 5.596, 3.569], [10.249, 0.509, 1.102], [5.611, 9.17, 3.2], [10.095, 1.654, 4.478], [10.955, 4.322, 4.486], [0.819, 7.226, 4.582], [9.01, 9.696, 10.293], [1.177, 0.085, 3.07], [6.335, 6.317, 3.796], [2.414, 2.72, 3.995], [9.79, 4.109, 10.505], [3.281, 0.942, 5.842], [3.099, 10.791, 8.264], [2.719, 2.516, 8.412], [8.243, 3.491, 5.289], [7.161, 3.705, 8.377], [7.743, 0.062, 2.682], [4.784, 5.924, 1.038], [0.738, 1.753, 10.195], [1.547, 7.54, 10.113], [2.958, 8.072, 1.787], [7.379, 5.148, 0.419], [10.018, 4.434, 7.425], [8.85, 1.485, 8.804], [2.7, 2.478, 1.102], [8.691, 0.205, 6.557], [7.395, 6.688, 8.998], [10.37, 3.33, 2.039], [7.295, 9.564, 8.174], [4.944, 9.341, 6.745], [2.053, 5.07, 1.062], [10.712, 10.143, 8.193], [2.652, 10.31, 0.326], [4.796, 3.154, 6.569], [1.606, 5.556, 6.534], [10.198, 6.17, 1.38], [9.77, 7.786, 6.951], [8.136, 4.375, 2.92], [5.163, 3.266, 2.848], [4.998, 2.795, 10.774], [0.277, 8.807, 1.505], [7.156, 8.707, 5.412], [9.783, 9.299, 3.974]]}}, "structure_relaxed_by_dft": {"cubic_cell_side_angstrom": 10.951, "positions_angstrom": {"Ga": [[4.489, 2.199, 1.49], [3.997, 1.558, 7.466], [6.096, 10.949, 3.418], [5.708, 4.515, 7.41], [8.865, 10.553, 8.634], [7.526, 5.189, 4.851], [1.757, 8.714, 0.456], [9.081, 4.693, 1.298], [2.51, 6.586, 5.134], [3.216, 6.26, 1.914], [9.5, 3.324, 3.814]], "In": [[8.687, 5.081, 8.982], [1.241, 0.72, 8.525], [4.384, 2.436, 4.63], [1.252, 1.295, 4.92], [3.123, 3.606, 10.213], [1.163, 3.831, 7.542], [1.389, 0.86, 1.087], [9.549, 7.947, 0.455], [0.265, 8.08, 8.477], [8.01, 8.035, 3.551], [9.806, 0.19, 3.017], [6.604, 10.661, 6.45], [9.679, 2.031, 10.787], [5.164, 7.85, 4.95], [6.2, 4.924, 2.163], [6.629, 2.125, 9.57], [10.035, 9.664, 5.992], [1.365, 4.133, 2.891], [4.978, 9.712, 8.926], [3.197, 6.574, 8.169], [0.523, 5.644, 10.705], [5.794, 6.296, 10.214], [9.209, 2.36, 6.784], [2.901, 9.7, 6.34], [4.374, 9.59, 1.485], [7.608, 7.629, 7.192], [1.139, 8.934, 3.518], [10.556, 5.972, 5.706], [7.595, 10.388, 0.684]], "O": [[7.64, 1.542, 0.283], [7.856, 8.351, 1.535], [5.615, 0.86, 8.179], [4.481, 7.759, 9.43], [8.823, 6.48, 4.714], [1.834, 4.944, 9.222], [1.997, 8.097, 7.388], [10.009, 6.774, 9.606], [4.103, 6.47, 6.177], [4.611, 5.036, 8.868], [1.004, 10.225, 5.556], [3.12, 8.475, 4.585], [5.968, 0.965, 4.935], [6.764, 5.737, 6.488], [4.683, 0.578, 2.323], [5.671, 10.036, 10.886], [0.431, 1.943, 6.924], [2.928, 5.567, 3.579], [10.244, 0.501, 1.082], [5.606, 9.148, 3.205], [10.077, 1.629, 4.477], [10.94, 4.302, 4.481], [0.824, 7.201, 4.546], [9.007, 9.682, 10.284], [1.193, 0.086, 3.058], [6.314, 6.307, 3.786], [2.408, 2.72, 3.993], [9.779, 4.109, 10.485], [3.279, 0.933, 5.83], [3.101, 10.772, 8.257], [2.717, 2.521, 8.406], [8.225, 3.477, 5.294], [7.153, 3.703, 8.352], [7.747, 0.055, 2.685], [4.772, 5.927, 1.034], [0.743, 1.78, 10.177], [1.554, 7.52, 10.085], [2.929, 8.077, 1.802], [7.374, 5.147, 0.411], [10.003, 4.426, 7.415], [8.836, 1.496, 8.808], [2.695, 2.496, 1.1], [8.682, 0.217, 6.559], [7.378, 6.688, 8.99], [10.355, 3.304, 2.027], [7.283, 9.559, 8.177], [4.944, 9.317, 6.742], [2.038, 5.076, 1.07], [10.707, 10.129, 8.186], [2.656, 10.309, 0.31], [4.787, 3.156, 6.554], [1.599, 5.544, 6.525], [10.187, 6.163, 1.391], [9.754, 7.777, 6.928], [8.111, 4.35, 2.917], [5.166, 3.259, 2.852], [5.0, 2.795, 10.757], [0.262, 8.798, 1.497], [7.167, 8.714, 5.408], [9.778, 9.273, 3.959]]}}, "run_times": ["melt and quench on the learned potential PET-MAD-S 1.6 (with VASP's single points, to correct its pressure), 6 runs (100 atoms): 2,400 to 7,070 s each on 16 vCPUs (AMD EPYC, Intel Xeon).", "r²SCAN+rVV10 relaxation in VASP, 6 runs (100 atoms): 1,610 to 5,363 s each on 16 vCPUs (AMD EPYC, Intel Xeon).", "r²SCAN response to a field in VASP, 4 runs (100 atoms): 1,559 to 3,209 s each on 16 vCPUs (AMD EPYC).", "r²SCAN+rVV10 force constants in VASP, 4 runs (100 atoms): 1,487 to 2,272 s each on 16 vCPUs (AMD EPYC, Intel Xeon).", "r²SCAN+rVV10 elastic constants in VASP, 6 runs (100 atoms): 2,195 to 3,812 s each on 16 vCPUs (AMD EPYC).", "HSE06 levels in VASP, 4 runs (100 atoms): 330 to 427 s each on 16 vCPUs (AMD EPYC).", "r²SCAN optical spectrum in VASP, 4 runs (100 atoms): 1,463 to 2,288 s each on 16 vCPUs (AMD EPYC)."]}